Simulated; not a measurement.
{"formula": "Au10Ga2Bi", "space_group": "P-1", "property": "orbital make-up of the electronic states", "method": {"name": "r²SCAN, with Löwdin's projections of the states", "program": "our DFT code", "known_error": "In our tests on 61 crystals, our DFT code and VASP agreed within 0.05 eV on a centre and 1 point on a share nine times in ten, but another choice of orbitals often changes a share by 10 to 60% of itself, and typically moves a centre by 0.1 eV, or by 0.3 for an early metal's d and 0.7 for a metal's p."}, "notes": ["Our DFT code projects the states on free atoms' orbitals, made orthogonal by Löwdin's method, and our own script averages over energy, so counts and shares are approximate.", "A shell's centre is the mean energy of the middle 80% of its filled states, over all its element's atoms, and its marks are the means around their 10% and 90% points. Its count includes its share of the bonds, so a formally empty shell has one too.", "Energies are from the Fermi level, and states are counted down to −12 eV, or −17 for Ga 4s, Ga 4p, Bi 6s and Bi 6p. A shell may have gaps between its marks, so its centre is a mean and needn't be a level. Weight in a distant band can pull a mark far out, and the centre too.", "Densities of states are of both spins, and are converged to about 5%, except beside narrow peaks and in dips. Those at the Fermi level are averaged over about 0.1 eV, so beside a steep edge they take in its tail.", "The rest of the states lies in shells that aren't named, such as most elements' outer s, or in no orbital, as between the atoms. Most metals' empty p shells aren't projected on, so their neighbours' counts and shares take in part of that weight.", "These states are calculated without spin–orbit coupling, which would split Au 5d and Bi 6p."], "values": {"filled_shells": {"Au 5d": {"electrons_per_atom": 9.7, "centre_eV": -4.41, "lower_mark_eV": -6.2, "upper_mark_eV": -2.7}, "Ga 4s": {"electrons_per_atom": 1.3, "centre_eV": -6.98, "lower_mark_eV": -9.6, "upper_mark_eV": -1.2}, "Ga 4p": {"electrons_per_atom": 2.3, "centre_eV": -4.33, "lower_mark_eV": null, "upper_mark_eV": -0.7}, "Bi 6s": {"electrons_per_atom": 1.9, "centre_eV": -10.9, "lower_mark_eV": -11.8, "upper_mark_eV": -4.3}, "Bi 6p": {"electrons_per_atom": 3.1, "centre_eV": -3.17, "lower_mark_eV": -6.6, "upper_mark_eV": -0.3}}, "states_at_the_fermi_level_per_eV_per_atom": 0.31, "mean_states_per_eV_per_atom_in_ranges_from_the_fermi_level": {"−1.5 to 0 eV": 0.34, "−0.3 to 0 eV": 0.35, "0 to 0.3 eV": 0.29, "0 to 1.5 eV": 0.29}, "shares_at_the_fermi_level_percent": {"Au 5d": 21, "Bi 6p": 19, "Ga 4p": 15, "Ga 4s": 6, "Bi 6s": 1, "the rest": 38}, "states_at_the_fermi_level_per_eV_per_atom_of_its_element": {"Au 5d": 0.084, "Ga 4s": 0.12, "Ga 4p": 0.31, "Bi 6s": 0.021, "Bi 6p": 0.76}}, "structure": {"cell": {"a": 6.196, "b": 6.782, "c": 6.779, "alpha": 79.55, "beta": 69.35, "gamma": 69.88}, "sites": [["Au", "1a", 0, 0, 0], ["Au", "1d", 0.5, 0, 0], ["Au", "2i", 0.0897, 0.1539, 0.3426], ["Au", "2i", 0.2631, 0.7172, 0.2511], ["Au", "2i", 0.3339, 0.1684, 0.6408], ["Au", "2i", 0.4279, 0.703, 0.8049], ["Ga", "1g", 0, 0.5, 0.5], ["Ga", "1h", 0.5, 0.5, 0.5], ["Bi", "1c", 0, 0.5, 0]], "relaxed_in": "r²SCAN", "starting_structure": "a calculated one from the Alexandria database"}, "ground_state": {"method": "r²SCAN", "program": "our DFT code", "energy_above_hull_meV_per_atom": 75, "magnetic_order": "none"}, "notes_on_the_results": {"notes": ["Part of Ga 4p lies far down, among the s bands, which pull its lower mark down to −8.2 eV, so that isn't given as a value.", "Within 1.5 eV of the Fermi level the density of states, per eV and atom and averaged over about 0.1 eV, is highest (0.39) at −1.15 eV. Within 1.5 eV of the Fermi level it is lowest (0.26) at +1.00 eV."]}, "run_times": {"this_property": ["Our DFT code, r²SCAN single point with density of states (13 atoms, 252 k-points, 1,452-point k-mesh for the density of states): 2.5 min on 16 vCPUs (Intel Xeon)."]}}